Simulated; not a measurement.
{"formula": "Mg2ScS3", "space_group": "P-3m1", "property": "orbital make-up of the electronic states", "method": {"name": "r²SCAN, with Löwdin's projections of the states", "program": "our DFT code", "known_error": "In our tests on 61 crystals, our DFT code and VASP agreed within 0.05 eV on a centre and 1 point on a share nine times in ten, but another choice of orbitals often changes a share by 10 to 60% of itself, and typically moves a centre by 0.1 eV, or by 0.3 for an early metal's d and 0.7 for a metal's p."}, "notes": ["Our DFT code projects the states on free atoms' orbitals, made orthogonal by Löwdin's method, and our own script averages over energy, so counts and shares are approximate.", "A shell's centre is the mean energy of the middle 80% of its filled states, over all its element's atoms, and its marks are the means around their 10% and 90% points. Its count includes its share of the bonds, so a formally empty shell has one too.", "Energies are from the Fermi level, and states are counted down to −17 eV. A shell may have gaps between its marks, so its centre is a mean and needn't be a level. Weight in a distant band can pull a mark far out, and the centre too.", "Densities of states are of both spins, and are converged to about 5%, except beside narrow peaks and in dips. Those at the Fermi level are averaged over about 0.1 eV, so beside a steep edge they take in its tail.", "The rest of the states lies in shells that aren't named, such as most elements' outer s, or in no orbital, as between the atoms. Most metals' empty p shells aren't projected on, so their neighbours' counts and shares take in part of that weight.", "The d shell of Sc is wide enough to take in part of the neighbours' states, so its weight in the filled states and at the Fermi level can be too high."], "structure": {"cell": {"a": 3.653, "c": 9.166}, "sites": [["Mg", "2d", "1/3", "2/3", 0.3355], ["Sc", "1a", 0, 0, 0], ["S", "1b", 0, 0, 0.5], ["S", "2d", "1/3", "2/3", 0.8278]], "relaxed_in": "r²SCAN", "starting_structure": "a calculated one from the Open Quantum Materials Database"}, "values": {"filled_shells": {"Sc 3d": {"electrons_per_atom": 1.9, "centre_eV": null, "lower_mark_eV": null, "upper_mark_eV": -0.2}, "S 3p": {"electrons_per_atom": 5.2, "centre_eV": -5.43, "lower_mark_eV": -7.2, "upper_mark_eV": -4.0}}, "states_at_the_fermi_level_per_eV_per_atom": 0.26, "mean_states_per_eV_per_atom_in_ranges_from_the_fermi_level": {"−1.5 to 0 eV": 0.11, "−0.3 to 0 eV": 0.24, "0 to 0.3 eV": 0.33, "0 to 1.5 eV": 0.51}, "shares_at_the_fermi_level_percent": {"Sc 3d": 81, "S 3p": 7, "the rest": 12}, "states_at_the_fermi_level_per_eV_per_atom_of_its_element": {"Sc 3d": 1.24, "S 3p": 0.036}}, "ground_state": {"method": "r²SCAN", "program": "our DFT code", "energy_above_hull_meV_per_atom": 62, "magnetic_order": "none"}, "notes_on_the_results": {"notes": ["Part of Sc 3d lies far down, among the s bands, which pull its lower mark down to −10.3 eV, and can pull its centre too, which comes out at −3.50 eV, so neither is given as a value.", "Within 1.5 eV of the Fermi level the density of states, per eV and atom and averaged over about 0.1 eV, is highest (1.10) at +1.40 eV. Unaveraged, it is under 0.002, as in a gap or a very light band, from about −3.23 to −0.93 eV."]}, "run_times": {"this_property": ["Our DFT code, r²SCAN single point with density of states (6 atoms, 484 k-points, 3,087-point k-mesh for the density of states): 7 s on 16 vCPUs (AMD EPYC)."]}}